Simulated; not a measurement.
{"property": "capture of carriers at a defect's level", "host": "monoclinic HfO₂", "formula": "HfO2", "space_group": "P2_1/c", "defect": "Nb on a site of Hf next to a vacancy of O", "symbol": "Nb_Hf–v_O", "level": "(-2/-3)", "lies_on": "site 2 of O's 2 kinds (3 Hf at a mean 2.08 Å in the crystal)", "method": "Every value is calculated by DFT, and not measured, in our plane-wave PAW DFT code. Each is under its method's name: the screened hybrid HSE06; DD-r²SCAN, which is r²SCAN with a share of 1/ε∞ = 0.22 of unscreened exact exchange; the middle-range hybrid HISS; or plain r²SCAN, whose gap is too narrow. The cell has 144 sites, on r²SCAN's lattice, with one mean-value k-point and smooth cutoffs centred on 510 eV (HSE06 and HISS) and 540 eV (DD-r²SCAN and r²SCAN). Each charge's start came from a search of many sites, shapes and spins in r²SCAN and HSE06, on an earlier build. HSE06 relaxed those starts. To find two states that a downhill path joins, one charge's structure is then given the other charge and relaxed. Each method relaxed both states at those spins, and followed each along the line through the minima, with closed shells kept unpolarised. Lower electronic states were searched for at both minima's structures, and not at the other points. The points take a looser SCF tolerance than the default, which moved a test's energy by under 0.2 meV. Where the carrier leaves its orbital on the defect, the difference of the two curves is extended as a straight line. Levels have Kumagai and Oba's correction (Phys. Rev. B 89, 195205), and count from that method's own band edges. The ions beyond the cell are added, as a second vibration that a point charge displaces, to the relaxation energies, Huang–Rhys factors, light, barriers and cross-sections. Cross-sections follow Alkauskas, Yan and Van de Walle (Phys. Rev. B 90, 075202), on each method's anharmonic curves. All take HSE06's electron–phonon coupling with the bands within 26 meV of the edge, uncorrected for the cell's charge, and a point charge's Sommerfeld factor at HSE06's harmonic mean mass. That analysis is by our own code. There is no spin–orbit coupling, dispersion term, vibrational entropy or narrowing of the gap by vibrations.", "lab_check": {"result": "This kind missed most of the marks that were set before it was compared with measurements. Only its levels passed. The figures are HSE06's, mostly for Si, Ge and GaN, and no gate oxide or silicon nitride was checked.", "levels": "Passed in HSE06 and DD-r²SCAN, and missed in the other two. 55 of 57 were found, and missed by 0.13 eV on average (10% of the gap), and by up to 0.67. DD-r²SCAN's missed by 0.13, HISS's by 0.18 and r²SCAN's by 0.28. Differences within a host missed by 0.14 eV, which is 90% of their mean size, though those over 0.2 eV had the right sign in 93% of pairs. The only three in oxides (Ga₂O₃ and ZnO) were all about 0.4 eV too shallow (34 to 71% of their depth). HSE06's gaps of GaN and AlN are 8% too narrow, and the other hybrids' 5 to 16% too wide. Oxides' gaps may be further off.", "relaxation_energies": "Missed. 20 were too large by 0.17 eV on average (53% of the measured mean), as an offset and not a factor, and the other hybrids' were larger still. In GaN about 0.07 eV of that comes from how the measured ones are defined. Changes within a host were good to 28%, and those over 0.1 eV had the right sign in 96% of pairs. Ten phonon energies were 37% too low, largely as they leave out the ions beyond the cell.", "light": "Missed. All 16 energies were too low, by 0.45 eV on average (17%; DD-r²SCAN's missed by 12% and HISS's by 11%) and by up to 1.3 in ZnO, though changes over 0.2 eV within a host all had the right sign. Ten widths in GaN were within 11% on average, but their order was unreliable.", "cross_sections": "Missed badly. 30 of 44 got a value. The 16 that release under three times their relaxation energy were off by a median factor of 10, and by up to 10⁵. The other 14 were off by a median factor of about 6,000, and by up to 10¹⁰ or more, nearly all too low, as were all 7 at attractive centres.", "barriers": "Missed. The cross-sections' own had a value for only 11, which missed by 0.02 eV on average, or as much as their size. Of the 16 classical barriers on the curves, 8 were under 0.1 eV, and the rest were 0.12 to 2.3 eV. So a high barrier or a small cross-section here doesn't show that the real capture is slow."}, "known_error": "A random sample, of 69 levels of 25 defects, was repeated in HSE06 in a cell about twice as large, at one k-point. In gaps over 2 eV the levels moved by 0.3% of the gap on average, the relaxation energies by 1.5% of their mean and the barriers by 5% of theirs. In narrower gaps those were 1.3%, 7% and 27%, the last mostly in a few cases. Cross-sections typically moved under twofold, but at worst by over 10⁵ (in Ge). By the later, fuller set of those repeats, about one in nine distances between the minima, and one in seven Huang–Rhys factors, moved by 10% or more. Searching 26 crossings in all coordinates changed their barriers by about 20% of their mean, and lowered 5 by over 0.1 eV. In a small cell, VASP's HSE06 repeated 172 sums of the two relaxation energies to 0.3% of their mean in the wider gaps, and to 0.5% in the narrower. In one more it ended in another electronic state, and was 55% higher. A barrier that rests on an extended curve is rough. Searching 61 defects again, with three times the random moves, found a lower state at 7 of their 183 stable charges (4%).", "definitions": "Q is the mass-weighted distance along the straight line from the higher charge's minimum (x = 0) to the lower's (x = 1). A charge's relaxation energy is its energy at the other's structure above its own minimum. Its phonon energy is from the cell's curvature along Q about that minimum, and its Huang–Rhys factor counts the phonons in its relaxation. A barrier on the curves is the least classical energy at which the two states meet, with the carrier at its band's edge. Tunnelling or a crossing off the line can make a real activation energy far lower, and a repulsive centre's field adds to it. Marcus's is (released − λ)²/4λ, for the mean relaxation energy λ, where the two are within twofold. A capture is inverted if it releases more than the final charge's relaxation energy. Light's energies are vertical ones, between the level and that band's edge. They're given where they lie in the gap and both charges keep the carrier on the defect, and don't show that it glows. A width is at half height, for a Gaussian. It takes one vibration along the line for all those in the cell, and so is narrower than they would give wherever soft and stiff ones both take part. A cross-section is for direct capture by many phonons alone, into one final structure, and is the coefficient over √(3kT/m), with the density-of-states mass. It leaves out capture through excited or hydrogen-like states, other vibrations, Auger capture and light, so a real one can be far larger. The carrier is taken to be in its band, though many oxides trap holes by themselves. A host's atom between the sites, with an empty site beside it, has sometimes just swung aside by about 1 Å, with its bonds whole. A small v is a vacancy.", "notes_with_values_in_HSE06_unless_they_name_another_method": ["In this host HSE06 traps a hole with no defect, about 0.11 eV from its band's edge. So a defect binds one only by as much as its level is deeper than that.", "Some of these results are doubtful; see the notes after them."], "band_gap_eV": {"HSE06": 5.72, "DD-r²SCAN": 6.58, "HISS": 6.58, "r²SCAN": 4.59}, "level_above_valence_band_eV": {"HSE06": 5.29, "DD-r²SCAN": 5.71, "HISS": 6.02, "r²SCAN": 4.42}, "distance_between_the_minima_u½Å": {"HSE06": 3.13, "DD-r²SCAN": 2.44, "HISS": 3.24, "r²SCAN": 3.05}, "longest_move_of_an_atom_Å": {"HSE06": 0.19, "DD-r²SCAN": 0.14, "HISS": 0.23, "r²SCAN": 0.19}, "part_of_each_relaxation_energy_from_ions_beyond_the_cell_eV": 0.28, "states": [{"charge": -2, "net_spin_μB": 1, "structure_in_HSE06": "One Nb lies 0.39 Å from a 7-fold site of Hf, with 6 O at 2.04 to 2.62 Å and 1 Hf at 2.83 Å. A 3-fold site of O is empty, 1.77 Å from the Nb.", "relaxation_energy_eV": {"HSE06": 0.76, "DD-r²SCAN": 0.8, "HISS": 0.8, "r²SCAN": 0.66}, "phonon_energy_meV": {"HSE06": 21, "DD-r²SCAN": 28, "HISS": 22, "r²SCAN": 20}, "Huang_Rhys_factor": {"HSE06": 26.0, "DD-r²SCAN": 22.0, "HISS": 27.0, "r²SCAN": 22.0}}, {"charge": -3, "net_spin_μB": 2, "structure_in_HSE06": "One Nb lies 0.56 Å from a 7-fold site of Hf, with 5 O at 2.10 to 2.75 Å and 1 Hf at 2.78 Å. A 3-fold site of O is empty, 1.60 Å from the Nb.", "relaxation_is_a_rough_one_from_an_extended_curve_in": "r²SCAN", "relaxation_energy_eV": {"HSE06": 0.9, "DD-r²SCAN": 0.8, "HISS": 1.05, "r²SCAN": 0.8}, "phonon_energy_meV": {"HSE06": 24, "DD-r²SCAN": 28, "HISS": 26, "r²SCAN": 23}, "Huang_Rhys_factor": {"HSE06": 29.0, "DD-r²SCAN": 22.0, "HISS": 33.0, "r²SCAN": 26.0}}], "electron_capture": {"reaction": "Nb_Hf–v_O(-2) + e⁻ → Nb_Hf–v_O(-3)", "centre": "repulsive", "energy_released_eV": {"HSE06": 0.43, "DD-r²SCAN": 0.87, "HISS": 0.56, "r²SCAN": 0.16}, "barrier_on_the_curves_eV": {"HSE06": 0.06, "DD-r²SCAN": 0.0, "HISS": 0.05}, "Marcus's_barrier_eV": {"HSE06": 0.05, "DD-r²SCAN": 0.0, "HISS": 0.04, "r²SCAN": 0.11}, "emitted_light_eV": {"DD-r²SCAN": 0.07}, "absorbed_light_that_frees_the_carrier_eV": {"HSE06": 1.18, "DD-r²SCAN": 1.67, "HISS": 1.36, "r²SCAN": 0.82}, "direct_multiphonon_cross_section_at_300_K_cm²": {"HSE06": 2e-19, "DD-r²SCAN": 1.6e-18, "HISS": 2.6e-19, "r²SCAN": 1.4e-20}, "its_range_among_the_hybrids_in_decades": 0.9, "in_HSE06": {"coupling_eV_per_u½Å": 0.023, "coupling_taken_at": "Nb_Hf–v_O(-3)", "Sommerfeld_factor_at_300_K": 0.00016, "coefficient_at_300_K_cm³_per_s": 1.9e-12, "cross_section_cm²": {"150 K": 7.3e-21, "450 K": 9.3e-19}, "its_activation_energy_near_300_K_eV": 0.11}}, "hole_capture": {"reaction": "Nb_Hf–v_O(-3) + h⁺ → Nb_Hf–v_O(-2)", "centre": "attractive", "energy_released_eV": {"HSE06": 5.29, "DD-r²SCAN": 5.71, "HISS": 6.02, "r²SCAN": 4.42}, "barrier_rests_on_an_extended_curve_in": "DD-r²SCAN and HISS", "barrier_on_the_curves_eV": {"HSE06": "over 2.5", "DD-r²SCAN": "over 2.5", "HISS": "over 2.5", "r²SCAN": "over 2.5"}, "Marcus's_barrier_eV": {"HSE06": "over 2.5", "DD-r²SCAN": "over 2.5", "HISS": "over 2.5", "r²SCAN": "over 2.5"}, "emitted_light_eV": {"HSE06": 4.54, "DD-r²SCAN": 4.91, "HISS": 5.22, "r²SCAN": 3.76}, "its_width_at_0_K_eV": {"HSE06": 0.41, "DD-r²SCAN": 0.43, "r²SCAN": 0.4}, "absorbed_light_that_frees_the_carrier_eV": {"DD-r²SCAN": 6.51}, "doubts_on_the_cross_section": "In HSE06 the capture releases over three times its relaxation energy, where one vibration gives far too little, and other routes usually take over. The coupling along the line is very weak, as it is where symmetry forbids it, so other vibrations, or a band just past the edge, may carry the capture. An attractive centre often captures much faster through its hydrogen-like states.", "direct_multiphonon_cross_section_at_300_K_cm²": {"HSE06": "under 1e-24", "DD-r²SCAN": "under 1e-24", "HISS": "under 1e-24", "r²SCAN": "under 1e-24"}, "in_HSE06": {"coupling_eV_per_u½Å": 0.0004, "coupling_taken_at": "Nb_Hf–v_O(-2)", "Sommerfeld_factor_at_300_K": 45.0}}, "agreement_between_methods": {"the_level_lies": {"in the gap's upper half": "HSE06, DD-r²SCAN, HISS and r²SCAN"}, "the_lower_barrier_on_the_curves_is": {"the electron's": "HSE06, DD-r²SCAN, HISS and r²SCAN"}, "the_electron's_capture_is": {"not inverted": "HSE06, HISS and r²SCAN", "inverted": "DD-r²SCAN"}, "the_hole's_capture_is": {"inverted": "HSE06, DD-r²SCAN, HISS and r²SCAN"}, "range_of_λ_among_the_hybrids_as_percent_of_its_mean": 15}, "atoms_in_HSE06": {"orbital_that_takes_the_carrier": "By Löwdin's projections at x = 0.5 and one k-point, which can make like atoms differ, it has 66% on Nb1 (mostly d) and 5% on Hf2 (mostly d), and 2% on the half of the atoms that is furthest from the defect.", "bonds_and_near_distances_that_change_most_Å_from_-2_to_-3": ["O5–Nb1 2.503 → 2.822", "Hf2–Nb1 3.047 → 2.868", "O7–Nb1 2.621 → 2.754", "O2–Nb1 2.087 → 2.166", "O10–Hf1 2.533 → 2.459", "Hf2–O9 2.298 → 2.366", "Hf2–O8 2.163 → 2.227"], "shortest_distances_between_a_vacancy's_neighbours_Å": ["Hf–Nb 2.83 → 2.78 (3.41 in the perfect crystal)", "Hf–Nb 3.05 → 2.87 (3.31 in the perfect crystal)", "Hf–Hf 3.69 → 3.70 (3.91 in the perfect crystal)"], "columns": "atom | place at x = 0, in Å from the defect's middle | move to x = 1, in Å | moments at x = 0 and 1, in μB | Bader charges likewise", "nearest_atoms": ["Nb1 | -0.33 -0.23 -0.78 | 0.01 -0.03 0.19 | 0.82 1.47 | 1.21 0.92", "Hf1 | -0.75 1.60 1.34 | -0.04 0.01 0.08 | 0.00 0.08 | 2.15 2.10", "Hf2 | 2.03 -0.82 1.05 | -0.04 0.02 -0.04 | 0.05 0.14 | 2.48 2.37", "O1 | 1.26 -1.50 -0.74 | 0.12 0.05 -0.11 | 0.03 0.06 | -1.34 -1.35", "O2 | 0.85 1.02 -1.95 | -0.09 0.07 0.06 | 0.02 0.04 | -1.35 -1.36", "O3 | -2.18 0.71 -0.11 | -0.04 0.09 0.01 | 0.04 0.05 | -1.42 -1.42", "O4 | -1.51 -2.01 0.06 | 0.02 -0.03 0.01 | 0.01 0.03 | -1.41 -1.41", "O5 | -1.56 0.69 -2.76 | -0.09 0.04 -0.12 | 0.01 0.02 | -1.40 -1.39", "O6 | -0.01 0.97 3.26 | -0.05 0.07 0.07 | -0.01 -0.01 | -1.38 -1.38", "O7 | -1.11 -1.94 -2.62 | 0.00 0.00 -0.01 | 0.01 0.01 | -1.38 -1.38", "Hf3 | -2.59 2.16 -1.55 | 0.01 0.00 -0.02 | 0.00 0.03 | 2.74 2.74", "Hf4 | 2.46 -2.97 -1.53 | 0.02 0.01 -0.01 | 0.01 0.03 | 2.76 2.73", "O8 | 3.61 -1.95 0.10 | 0.05 -0.01 -0.01 | 0.00 0.01 | -1.41 -1.41", "O9 | 3.20 -1.89 2.72 | 0.01 -0.01 0.01 | 0.00 0.00 | -1.41 -1.41", "O10 | -1.97 3.35 2.71 | 0.01 -0.01 0.00 | 0.00 0.00 | -1.40 -1.40"]}, "curves_in_HSE06": {"columns": "x | Q in u½Å | the cell's energy in eV above its own minimum, of Nb_Hf–v_O(-2) | of Nb_Hf–v_O(-3). Brackets mark a point that the curve leaves out, as one charge's electrons are changing their state there or before it, and a dash one that wasn't obtained.", "points": ["-1.91 | -5.96 | 2.655 | –", "-1.48 | -4.64 | 1.447 | –", "-1.04 | -3.24 | 0.637 | –", "-0.53 | -1.67 | 0.154 | (1.076)", "0.00 | 0.00 | 0.000 | 0.615", "0.25 | 0.78 | 0.031 | 0.357", "0.50 | 1.56 | 0.123 | 0.163", "0.75 | 2.35 | 0.278 | 0.042", "1.00 | 3.13 | 0.474 | 0.000", "1.46 | 4.57 | 1.034 | 0.151", "1.91 | 5.97 | 1.905 | 0.616", "2.35 | 7.36 | 3.117 | 1.413", "2.81 | 8.78 | 4.737 | 2.605"]}, "host_crystal": {"primitive_cell_Å": ["5.1136 0.0000 -0.0068", "0.0000 5.1816 0.0000", "-0.8647 0.0000 5.2237"], "supercell_matrix": [[-1, 2, -1], [1, 2, 1], [2, -1, -1]], "nearest_image_Å": 12.4, "means_over_directions_in_r²SCAN": {"optical_permittivity": 4.55, "static_permittivity": 17.6, "mean_longitudinal_optical_phonon_meV": 83}, "masses_of_one_band_and_valley_in_HSE06": {"electron": {"density_of_states": 1.6, "harmonic_mean": 1.3}, "hole": {"density_of_states": 3.1, "harmonic_mean": 2.7}}}, "notes_on_the_results": {"notes_with_values_in_HSE06_unless_they_name_another_method": ["This Nb_Hf–v_O(-2) lies 0.24 eV above the lowest that was found at that charge, which lies on site 1 of O's 2 kinds (4 Hf at a mean 2.20 Å in the crystal). The level between the two charges' lowest states, which needs a change of site, is at 5.53 eV from the valence band's edge.", "At its own structure Nb_Hf–v_O(-2) has a lower electronic state than the one whose values are given: by 0.08 eV in DD-r²SCAN (net spin 3 μB).", "At the other charge's structure Nb_Hf–v_O(-2) has a lower electronic state than the one whose values are given: by 0.07 eV in HSE06 (net spin 3 μB), 0.22 eV in DD-r²SCAN (net spin 3 μB) and 0.16 eV in HISS (net spin 3 μB).", "In the search for starts Nb_Hf–v_O(-3) had another spin within 0.1 eV, so its spin is undecided.", "In HISS the carrier changes its orbital on the defect between the minima. The curves keep to one orbital, so barriers beyond that change are less sure."]}, "run_times": ["HSE06 relaxation and search for lower electronic states in our DFT code, 4 runs (143 atoms): 41 to 89 s each on one H200.", "HSE06 in our DFT code: both charges' relaxations, the points of both curves, and the searches for lower electronic states (143 atoms): 406 s on one H200.", "HSE06 relaxation of the perfect supercell, and band edges in the primitive cell, in our DFT code (144 atoms): 19 s on one H200.", "HSE06 electron–phonon couplings with the band edges in our DFT code (143 atoms): 208 s on one H200.", "DD-r²SCAN in our DFT code: both charges' relaxations, the points of both curves, and the searches for lower electronic states (143 atoms): 499 s on one H200.", "DD-r²SCAN relaxation of the perfect supercell, and band edges in the primitive cell, in our DFT code (144 atoms): 17 s on one H200.", "HISS in our DFT code: both charges' relaxations, the points of both curves, and the searches for lower electronic states (143 atoms): 488 s on one H200.", "HISS relaxation of the perfect supercell, and band edges in the primitive cell, in our DFT code (144 atoms): 49 s on one H200.", "r²SCAN in our DFT code: both charges' relaxations, the points of both curves, and the searches for lower electronic states (143 atoms): 1,077 s on 32 vCPUs (AMD EPYC).", "r²SCAN relaxation of the perfect supercell, and band edges in the primitive cell, in our DFT code (144 atoms): 20 s on 32 vCPUs (AMD EPYC)."]}